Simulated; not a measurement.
{"title": "A matched pair for the selective deposition of Ru: Ru(tmm)(CO)₃, with Et₂S₂ as the inhibitor, on TiN(100) and on Si₃N₄", "precursor": "Ru(tmm)(CO)₃ [tricarbonyl(trimethylenemethane)ruthenium]", "inhibitor": "Et₂S₂ [diethyl disulfide]", "series": ["Selective deposition: Ru(tmm)(CO)₃ [tricarbonyl(trimethylenemethane)ruthenium], after each inhibitor, on two surfaces. The first is bare TiN(100), and the second is amorphous Si₃N₄ with 4.3 NH₂ and 4.3 NH per nm²"], "method": "Plane-wave PAW DFT, on periodic slabs. Learned potentials quenched any glass and proposed the poses and paths, and r²SCAN+rVV10 refined the lowest, so it gives the structures, bond lengths and charges. The other functionals' energies are single points on those structures, with hybrids only where the slab has a gap. A lower pose or path may exist, and only a few sorts of first reaction were searched. On a layer those were up to three sorts at what is left of the surface, and one attack on the inhibitor.", "known_errors": "Such calculations failed our test of whether they predict a measured selectivity. A kinetic rule, which we fixed beforehand, turned their energies into a call of growth on one surface, on the other, or with no selectivity. It was right for 22 of 50 published cases (44%), where always saying “no selectivity” is right for 25. Of the 25 selective cases it got 6 and had 3 backwards, and it called 9 of the other 25 selective. Where all the functionals agreed it was right for 19 of 38. On 24 further cases it got 11, as does that same guess. This tests the slabs, the energies and that rule together, and says nothing of any one energy's accuracy. The simpler comparisons of rates that are given here weren't tested themselves, and neither they nor the methods' agreement should be read as a forecast of whether or where a film grows. Each surface is one small, ideal patch, which is taken to stay as it is. A rate is that of the most reactive site that was found, however scarce, so a face with few such sites can seem as reactive as one with many. Steps, grain boundaries, dirt, later reactions, the precursor's decomposition in the gas and the growth of nuclei are left out, so a ratio of first steps' rates isn't a film's selectivity. This method's transition states missed our check against measurements: r²SCAN+rVV10 put 18 of 19, mostly of small molecules on silicon and metals, lower against the gas than experiments do, and was off by 0.38 eV on average (76% of their mean size, or 3.7 decades in a rate at 250 °C), and rev-vdW-DF2 by 0.30 eV (59%). A second check judged r²SCAN+rVV10's mean errors by pass marks that we fixed beforehand. Its measurements are mostly of small molecules, and its desorptions mostly of weakly bound ones, near 200 K. The 55 free-energy barriers to desorption from metals were 22% off, mostly too high, which passes, but is no better than guessing one value for all (rev-vdW-DF2 was 30% off, mostly too low, and misses). Without Au and Ag r²SCAN+rVV10's error is 32%, which would miss. The 31 on bare oxides and graphite were 18% off, which passes (rev-vdW-DF2 was 29% off, and misses). The 20 prefactors of desorption were 1.5 decades off, mostly too high, which only just passes, but is no better than guessing one value for all. The 16 free-energy barriers to a first reaction on metals were 26% off, mostly too low, which misses (rev-vdW-DF2 was 26% off, mostly too low, and misses). The 14 free-energy barriers to a layer's decomposition on metals were 51% off, mostly too high, which misses, and is no better than guessing one value for all (rev-vdW-DF2 was 50% off, and misses). The worst was four times too high, in a perfect layer that left its fragments no free site, and 3 more layers gave no value. The 10 chances that a precursor reacts at a collision were 4.2 decades off, too high in 8, which misses, and is no better than guessing one value for all (rev-vdW-DF2 was 4.0 decades off, too high in 8, and misses). About half of those references are our estimates from the dose that saturates a face, whereas the calculation is for its best site. The 12 chances that H₂ or CH₄ reacts at a collision with a metal were 1.6 decades off, too high in 12, which passes (rev-vdW-DF2 was 1.0 decades off, too high in 10, and passes). The 43 full layers' densities were 27% off, which misses. On metals the outcome was right for 42 of 43 molecules that react on heating, and 18 of 27 that leave whole, which misses. Another 5 of its slowest cases hadn't ended. No rate was checked for a precursor of Mo, Ru or Hf, on a native oxide, or for any precursor on a layer. The Si₃N₄ slab isn't in its lowest form. The values here count from the slab as it was prepared, unless they say otherwise.", "definitions": "Energies are electronic ones, in eV, with no zero-point term. A binding energy, a top and a reaction energy count from the surface and the molecule apart, and are negative where they lie lower. A reaction's top is its highest saddle, or what stands in for one, and its products may lie higher still. Its barrier is that top above the whole molecule's bound state, as it's given. No barrier was searched between that state and the gas or a path's start, so the desorption barrier is taken as the binding's size. A reaction's values are those of the site where its path was followed, and its product may lie lower at another. A table of the fastest reaction's rates takes each method's own fastest at each temperature. But on a layer each reaction's way in from the gas was followed too, and gives the top where it's the harder step. A layer's loss counts from the intact layer, with any co-reactant apart. It's that of one of the better-held molecules, so a weaker one may go sooner, and the last ones later. A method that has no value for it is given r²SCAN+rVV10's in the fates. Those and the uptakes are a freshly dosed layer's, before any co-reactant. A star marks what is bound to the surface, and ·H a molecule or ligand that has taken up a hydrogen.", "rates": {"about": "Rates are by transition-state theory, from each named method's energies on r²SCAN+rVV10's structures, with a value for each temperature. The spread is the range of the methods' logarithms. rev-vdW-DF2 and optB88-vdW are close kin, so their agreement shows little. Gases are ideal, with their translation, rigid rotation, symmetry number and spin. Calculated vibrations are r²SCAN+rVV10's harmonic ones, of the whole molecule and of the surface's light atoms that it engages. A small imaginary one counts as real, and any under 50 cm⁻¹ is raised to that. Estimated vibrations come from a rule of ours, which turns a gas's rigid motions into soft vibrations and is fitted to calculated ones, so their prefactors are only typical ones. On 919 calculated states, most of them outside that fit, it misses the free energy's thermal part by 12% on average (about 13-fold in a rate at 280 °C), and by far more with bulky ligands, so it's shifted to match a like calculated state where there is one. For a bulky precursor that is bonded or reacting on an insulator's layer, that shift instead comes from fits of ours to how tightly its structure is held, made on about 4,000 calculated states. With each face left out in turn, they miss those states' thermal part by 5% on average (about threefold in a rate at 250 °C). They're less sure in the most crowded states, and at a top that is no saddle. On a conductor's layer the same fits are used, and are less sure, since they were made on insulators. They're corrected there by half of their mean miss on the clean face, for that precursor or else for others. Every site is taken to cover 0.2 nm², to match the calculated one, to ignore its neighbours and to trap each molecule that strikes it while it's empty. Desorption follows from that by detailed balance. “At once” marks a constant over kT/h, about 10¹³ s⁻¹, where this theory fails and no spread is given. A reaction's rate is how fast an unreacted site is converted for good, if that were its only reaction. A product can fall back until its by-product leaves, or until a further step uses it up, which is assumed to take a second. Only the time that a site spends unreacted is counted, so a rate can exceed that step's. A reaction with no barrier, whose product lies below the bound molecule, is taken straight from the gas, with no wait as that molecule, so its rate is an upper limit. A layer's group that leaves as a molecule counts as lost only once it's in the gas. The rate includes the wait for a molecule, so it can't exceed the collisions, and methods that all reach that limit may still differ on the barrier. Tunnelling, other conformers and a weakly bound molecule's free gliding are left out, so the spread isn't the whole error. These are single steps on an ideal face, and not rates of growth.", "celsius": [150, 250, 350], "pressures_Pa": {"precursor": 10, "inhibitor": 100}}, "surfaces": {"TiN(100)": {"is": "bare TiN(100)", "work_function_eV": {"r²SCAN+rVV10": 2.79}}, "Si₃N₄": {"is": "amorphous Si₃N₄ with 4.3 NH₂ and 4.3 NH per nm²", "note": "This is one patch of 1.2 nm² of one glass, whose sites differ from each other and from other patches'. Its top has tetrahedra that share an edge, which may be unusually reactive.", "slab's_band_edges_from_the_vacuum_eV": {"r²SCAN+rVV10": {"highest_filled": -4.53, "lowest_empty": -0.76}, "HSE06-D3(BJ)": {"highest_filled": -5.15, "lowest_empty": -0.75}}}}, "precursor_on_the_clean_surfaces": {"TiN(100)": {"cell": "1.16 nm², 104 atoms before the gas, 3×3 k-points and 540 eV", "whole_molecule": {"held_by": "2 bonds between its C and the face's Ti and 3 bonds between its O and the face's Ti", "shortest_distances_Å": {"its C to the face's Ti": 2.13, "its O to the face's Ti": 2.13}, "its_most_stretched_bond": "C–O, by 8%", "bader_charge_of_the_bound_molecule_e": -1.15, "binding_energy_eV": {"r²SCAN+rVV10": -1.53, "rev-vdW-DF2": -1.04, "optB88-vdW": -1.26, "spread": "0.49 eV (32%)"}, "vibrations": "calculated", "desorption": {"log10_prefactor_per_second_at_250_C": 19.3, "log10_rate_constant_per_second": {"r²SCAN+rVV10": [1.7, 5.1, 7.4], "rev-vdW-DF2": [7.6, 9.9, 11.4], "optB88-vdW": [5.0, 7.8, 9.6], "spread": [5.9, 4.8, 4.0]}}}, "fastest_reaction_by_r²SCAN+rVV10_at_250_C": {"equation": "Ru(tmm)(CO)₃ → Ru(tmm)(CO)₂* + CO*", "doubts": ["Some of these results are doubtful; see the notes after them."], "sort": "scission of its Ru–CO bond", "lengths_at_its_top_Å": {"Ru–C, parting": 2.74}, "bader_charge_of_the_gas's_atoms_at_its_end_e": -1.15, "reaction_energy_eV": {"r²SCAN+rVV10": -1.75, "rev-vdW-DF2": -1.32, "optB88-vdW": -1.57, "spread": "0.43 eV (25%)"}, "vibrations": "calculated", "log10_prefactor_per_second_at_250_C": 13.1, "notes_on_the_results": {"doubts": ["By r²SCAN+rVV10 at 250 °C its product mostly falls back, so its rate rests on the assumed further step, and would be higher if that is quicker, as when its parts move apart on the metal or one of them desorbs.", "Its reaction energy is that of a lower form of the product, to which no way was calculated."]}}, "other_reactions": [{"equation": "Ru(tmm)(CO)₃ → RuC₇H₆O₃*, with new covalent bonds", "r²SCAN+rVV10": {"reaction_energy_eV": -1.32}, "notes_on_the_results": {"doubts": ["At 250 °C its product mostly falls back."]}}, {"equation": "Ru(tmm)(CO)₃ → C₇H₅O₃Ru* + H*, by C–H scission, with the H going to the face's N", "r²SCAN+rVV10": {"reaction_energy_eV": 0.11}, "notes_on_the_results": {"doubts": ["At 250 °C its product mostly falls back."]}}]}, "Si₃N₄": {"cell": "1.16 nm², 105 atoms before the gas, 1×1 k-points and 540 eV", "whole_molecule": {"held_by": "no bond or hydrogen bond, going by distances", "shortest_distances_Å": {"its H to the face's N": 2.42}, "bader_charge_of_the_bound_molecule_e": -0.03, "binding_energy_eV": {"r²SCAN+rVV10": -0.68, "rev-vdW-DF2": -0.58, "optB88-vdW": -0.78, "HSE06-D3(BJ)": -0.76, "ωB97M-V": -0.72, "spread": "0.20 eV (29%)"}, "vibrations": "calculated", "desorption": {"log10_prefactor_per_second_at_250_C": 17.0, "log10_rate_constant_per_second": {"r²SCAN+rVV10": [10.3, 11.6, 12.4], "rev-vdW-DF2": [11.5, 12.6, "at once"], "optB88-vdW": [9.1, 10.6, 11.7], "HSE06-D3(BJ)": [9.3, 10.8, 11.8], "ωB97M-V": [9.8, 11.2, 12.1], "spread": [2.4, 2.0, null]}}}, "fastest_reaction_by_r²SCAN+rVV10_at_250_C": {"equation": "Ru(tmm)(CO)₃ → Ru(tmm)(CO)₂* + CO", "sort": "loss of its CO to the gas", "lengths_at_its_top_Å": {"Ru–C, parting": 2.59, "Ru–N, forming": 2.79}, "reaction_energy_with_the_by_product_in_the_gas_eV": {"r²SCAN+rVV10": 0.4, "rev-vdW-DF2": 0.5, "optB88-vdW": 0.27, "HSE06-D3(BJ)": 0.17, "ωB97M-V": 0.06, "spread": "0.44 eV (110%)"}, "desorption_barrier_of_the_by_product_eV": {"r²SCAN+rVV10": 0.23, "rev-vdW-DF2": 0.2, "optB88-vdW": 0.27, "HSE06-D3(BJ)": 0.23, "ωB97M-V": 0.22, "spread": "0.07 eV (30%)"}, "vibrations": "calculated", "log10_prefactor_per_second_at_250_C": 13.0}, "other_reactions": [{"equation": "N–H* + Ru(tmm)(CO)₃ → N–Ru(CO)₃(tmm·H)*", "doubts": ["Some of these results are doubtful; see the notes after them."], "r²SCAN+rVV10": {"reaction_energy_eV": -0.41}, "notes_on_the_results": {"doubts": ["At 250 °C its product mostly falls back.", "Its saddle is very loose, or another motion's.", "Its reaction energy is that of a lower form of the product, to which no way was calculated."]}}, {"equation": "Ru(tmm)(CO)₃ → RuC₇H₆O₃(NH₂)*, with what it took from the face in brackets", "r²SCAN+rVV10": {"reaction_energy_eV": -0.61}}]}}, "inhibitor_on_the_clean_surfaces": {"TiN(100)": {"cell": "1.16 nm², 104 atoms before the gas, 3×3 k-points and 510 eV", "whole_molecule": {"held_by": "1 bond between its S and the face's Ti", "shortest_distances_Å": {"its S to the face's Ti": 2.62}, "bader_charge_of_the_bound_molecule_e": -0.09, "binding_energy_eV": {"r²SCAN+rVV10": -1.08, "rev-vdW-DF2": -0.93, "optB88-vdW": -1.09, "spread": "0.16 eV (15%)"}, "vibrations": "calculated", "desorption": {"log10_prefactor_per_second_at_250_C": 17.3, "log10_rate_constant_per_second": {"r²SCAN+rVV10": [5.4, 7.7, 9.2], "rev-vdW-DF2": [7.2, 9.2, 10.4], "optB88-vdW": [5.3, 7.6, 9.2], "spread": [1.9, 1.6, 1.2]}}}, "fastest_reaction_by_r²SCAN+rVV10_at_250_C": {"equation": "Et₂S₂ → C₂H₅S* + C₂H₅S*", "doubts": ["Some of these results are doubtful; see the notes after them."], "sort": "scission of its S–S bond", "bader_charge_of_the_gas's_atoms_at_its_end_e": -1.18, "reaction_energy_eV": {"r²SCAN+rVV10": -3.01, "rev-vdW-DF2": -2.58, "optB88-vdW": -2.82, "spread": "0.43 eV (14%)"}, "vibrations": "calculated", "notes_on_the_results": {"doubts": ["No barrier was found on the path to its product, so its rate is an upper limit.", "Its reaction energy is that of a lower form of the product, to which no way was calculated."]}}}, "Si₃N₄": {"cell": "1.16 nm², 105 atoms before the gas, 1×1 k-points and 510 eV", "whole_molecule": {"held_by": "2 hydrogen bonds between its S and the face's H", "shortest_distances_Å": {"its S to the face's H": 2.51}, "bader_charge_of_the_bound_molecule_e": 0.01, "binding_energy_eV": {"r²SCAN+rVV10": -0.73, "rev-vdW-DF2": -0.66, "optB88-vdW": -0.87, "HSE06-D3(BJ)": -0.89, "ωB97M-V": -0.79, "spread": "0.23 eV (32%)"}, "vibrations": "calculated", "desorption": {"log10_prefactor_per_second_at_250_C": 17.0, "log10_rate_constant_per_second": {"r²SCAN+rVV10": [9.6, 11.1, 12.0], "rev-vdW-DF2": [10.4, 11.7, 12.5], "optB88-vdW": [7.9, 9.7, 10.9], "HSE06-D3(BJ)": [7.7, 9.5, 10.7], "ωB97M-V": [8.8, 10.4, 11.5], "spread": [2.7, 2.2, 1.8]}}}, "reactions": "None was found, of the sorts that are searched."}}, "inhibitor_layers": {"TiN(100)": {"form": "a layer of C₂H₅S from Et₂S₂, held by S–Ti bonds (Et₂S₂ → 2 C₂H₅S*)", "doubts": ["Some of these results are doubtful; see the notes after them."], "molecules_in_the_cell": 5, "molecules_per_nm2": 2.8, "height_Å": 5.3, "bonds_to_the_face": {"S–Ti": {"for_each_molecule": 4.0, "mean_Å": 2.57}}, "share_of_the_face_hidden_from_above": 0.97, "widest_opening_from_above_Å": 0.9, "widest_opening_with_one_missing_Å": 2.7, "energy_of_adding_the_first_eV": {"r²SCAN+rVV10": -2.97, "rev-vdW-DF2": -2.53, "optB88-vdW": -2.76, "spread": "0.44 eV (15%)"}, "loss_by_heat": {"equation": "C₂H₅S* → C₂H₄ + SH*", "doubts": ["Some of these results are doubtful; see the notes after them."], "reaction_energy_with_the_by_product_in_the_gas_eV": {"r²SCAN+rVV10": 1.46, "rev-vdW-DF2": 1.34, "optB88-vdW": 1.39, "spread": "0.12 eV (8%)"}, "vibrations": "calculated and estimated", "log10_rate_per_molecule_per_second": {"rev-vdW-DF2": [-8.0, -3.7, -0.8], "optB88-vdW": [-7.5, -3.3, -0.5]}, "notes_on_the_results": {"doubts": ["The layer is crowded, in that its weakest molecule gains 0.5 eV less than a lone one in r²SCAN+rVV10. Any one molecule's loss can relieve that, so a fast loss may only thin the layer."]}}, "notes_on_the_results": {"doubts": ["The program warned of the cell with 5 molecules (density in vacuum).", "The program warned of the cell with 6 molecules (density in vacuum)."]}}, "Si₃N₄": {"no_layer": "No layer was built, since by r²SCAN+rVV10 the whole molecule leaves within a second even at 100 °C, and no reaction that was found would leave a lasting product within an hour at 1 kPa and up to 400 °C."}}, "precursor_on_a_full_layer": {"TiN(100)": {"cell": "1.78 nm², with 240 atoms in the slab and its layer, 2×2 k-points and a cutoff of 540 eV", "not_searched": ["The clean face's reaction Ru(tmm)(CO)₃ → C₇H₅O₃Ru* + H*, by C–H scission, with the H going to the face's N wasn't searched here.", "The clean face's reaction Ru(tmm)(CO)₃ → RuC₇H₆O₃*, with new covalent bonds wasn't searched here."], "whole_molecule": {"held_by": "no bond or hydrogen bond, going by distances", "shortest_distances_Å": {"its C to an inhibitor's H": 2.74}, "height_of_its_Ru_above_the_undisturbed_layer's_highest_heavy_atom_Å": 3.0, "bader_charge_of_the_bound_molecule_e": 0.0, "binding_energy_eV": {"r²SCAN+rVV10": -0.49, "rev-vdW-DF2": -0.4, "optB88-vdW": -0.61, "spread": "0.21 eV (43%)"}, "vibrations": "estimated", "desorption": {"log10_rate_constant_per_second": {"r²SCAN+rVV10": ["at once", "at once", "at once"], "rev-vdW-DF2": ["at once", "at once", "at once"], "optB88-vdW": [11.6, 12.8, "at once"]}}}, "fastest_reaction_by_r²SCAN+rVV10_at_250_C": {"equation": "Ru(tmm)(CO)₃ → Ru(tmm)(CO)₂* + CO*", "doubts": ["Some of these results are doubtful; see the notes after them."], "sort": "scission of its Ru–CO bond", "lengths_at_its_top_Å": {"Ru–C, parting": 4.14}, "reaction_energy_eV": {"r²SCAN+rVV10": 0.75, "rev-vdW-DF2": 0.9, "optB88-vdW": 0.62, "spread": "0.28 eV (37%)"}, "vibrations": "estimated", "log10_prefactor_per_second_at_250_C": 12.1, "notes_on_the_results": {"doubts": ["By r²SCAN+rVV10 at 250 °C its product mostly falls back, so its rate rests on the assumed further step, and would be higher if that is quicker."]}}}}, "comparison": {"about": "These are calculated steps on ideal slabs, and no forecast of whether or where a film grows, even where the methods agree. A rule that we built on such steps called 22 of 50 published cases of selective deposition rightly (44%), where always saying “no selectivity” gets 25. What follows comes from the same states as the rates above. The precursor's uptake is how often an empty site gains it for at least a second. Where the bound molecule stays that long, every collision is assumed to count, less any that a calculated saddle before that state turns back. Otherwise it's the collisions times the chance of its likeliest reaction that leaves its central atom there. It has a range where a product can fall back or carry that atom off, or where the whole molecule, if it ignored its neighbours, would fill most sites but leaves within a second, as the further step that uses that state up takes a second or no time. Where r²SCAN+rVV10 has a by-product leave within that second, its calculated exit is the further step, and gives no range. By our own criterion the inhibitor stays where a lone molecule takes the layer's form within 100 s at 100 Pa, and then can't return to the gas within a second. A form that loses an H to a metal, or an acidic one to a bare metallic nitride's N or a metal's adsorbed O (whose hop to the metal is assumed), stays instead unless it's over 0.2 eV uphill in free energy, with that H adsorbed or gone as H₂ at 0.1 Pa, and always where we lack the H's energy. The layer is then taken to be complete, unless heat removes one of its molecules, or takes one over the top of a scission on a metal (other than a β hydrogen's), within a second, which may only thin it, and the precursor then has no rate. Nor has it where a form that wouldn't last crosses such a top, or loses one of two fragments other than H, sooner than it returns to the gas. Otherwise, where no form stays the surface is taken to be clean, though a few molecules may still break there, and where only another form does, whose layer wasn't calculated, the precursor has no rate. A layer is full by our own cut-off on what a further molecule gains, and a missing molecule's site is as it was before the inhibitor came. Further bonds, cross-links and reactions of a molecule's leftover ligands are left out, and only a few sorts of loss were searched. A form that has given off a by-product is assumed not to return, though on a hydroxylated oxide it might, by taking a neighbouring OH's proton.", "the_inhibitor's_fate": {"TiN(100)": {"rev-vdW-DF2": ["stays", "stays", "stays unless it decomposes, but may thin as its last molecule goes back"], "optB88-vdW": ["stays", "stays", "stays unless it decomposes"]}, "Si₃N₄": {"r²SCAN+rVV10": ["doesn't stay", "doesn't stay", "doesn't stay"], "rev-vdW-DF2": ["doesn't stay", "doesn't stay", "doesn't stay"], "optB88-vdW": ["doesn't stay", "doesn't stay", "doesn't stay"], "HSE06-D3(BJ)": ["doesn't stay", "doesn't stay", "doesn't stay"], "ωB97M-V": ["doesn't stay", "doesn't stay", "doesn't stay"]}}, "log10_of_the_precursor's_uptake_on_TiN(100)_over_that_on_Si₃N₄": {"without the inhibitor": {"r²SCAN+rVV10": ["9.8 to 14.6", "7.6 to 13.8", "4.3 to 12.1"], "rev-vdW-DF2": ["6.8 to 14.6", "3.6 to 12.0", "0.9 to 9.7"], "optB88-vdW": ["6.6 to 12.8", "3.6 to 11.2", "0.9 to 9.0"], "spread": [3.2, 4.0, 3.4]}}, "at_250_C": {"the inhibitor": "By r²SCAN+rVV10, on TiN(100) the inhibitor stays, and on Si₃N₄ it doesn't stay. On TiN(100) no rate is given for the layer's loss by H₂.", "without the inhibitor": "By r²SCAN+rVV10, on TiN(100) the precursor is taken up by reacting (Ru(tmm)(CO)₃ → Ru(tmm)(CO)₂* + CO*), at about 10^3 s⁻¹, or at about 10^4 s⁻¹ if the product of another path (Ru(tmm)(CO)₃ → RuC₇H₆O₃*, with new covalent bonds), which can fall back, is used up at once. On Si₃N₄ the precursor is taken up by reacting (Ru(tmm)(CO)₃ → Ru(tmm)(CO)₂* + CO), at about 10^-10 s⁻¹, or at about 10^-5 s⁻¹ if the product of another path (N–H* + Ru(tmm)(CO)₃ → N–Ru(CO)₃(tmm·H)*), which can fall back, is used up at once. Its calculated uptake is at least tenfold faster on TiN(100) by all 3 methods."}}, "run_times": {"about": "Measured hours of all the calculations that this pair draws on, most of which other records share. A card is a GPU.", "programs": ["dft", "dft", "PET-MAD-S 1.6.0", "simple-dftd3 1.7"], "r²SCAN+rVV10": {"core_hours": 1710.3}, "rev-vdW-DF2": {"core_hours": 170.9}, "optB88-vdW": {"core_hours": 200.89}, "HSE06-D3(BJ)": {"core_hours": 2.59, "card_hours": 0.06}, "ωB97M-V": {"core_hours": 8.02, "card_hours": 0.11}, "searches, and other runs": {"core_hours": 580.74, "card_hours": 0.17}}}